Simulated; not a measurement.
{"formula": "Hg2SnS2Br2", "space_group": "P2_1/c", "property": "Bader charges", "method": {"name": "r²SCAN+rVV10, with Bader's analysis of the density", "program": "our DFT code", "known_error": "In our tests on over 100 crystals, our DFT code's and VASP's mean charges of an element differed by 0.01 e in the median, and by about 0.3 e at most, in perchlorates, where our DFT code's match a calculation with all the electrons."}, "notes": ["A Bader charge is not an oxidation state: in a salt it's usually smaller, and in an alloy it also counts how the atoms share the space.", "Our own script averages the atoms' charges, and gives any maximum of the density on a bond between two like atoms of a non-metal or metalloid to those atoms.", "The values leave out spin–orbit coupling.", "The remaining notes are on the crystal's structure and ground state.", "The gap in r²SCAN+rVV10 is typically 20 to 30% too narrow, by our tests."], "caution": "The crystal's structure or ground state is in some doubt; see the notes after the results.", "structure": {"cell": {"a": 9.296, "b": 8.065, "c": 12.506, "beta": 123.79}, "sites": [["Hg", "4e", 0.0845, 0.1806, 0.1249], ["Hg", "4e", 0.2643, 0.0567, 0.8898], ["Sn", "4e", 0.3555, 0.5859, 0.0791], ["S", "4e", 0.2027, 0.5844, 0.5254], ["S", "4e", 0.3543, 0.1889, 0.7678], ["Br", "4e", 0.0535, 0.1084, 0.3795], ["Br", "4e", 0.3956, 0.6744, 0.8786]], "relaxed_in": "r²SCAN+rVV10", "starting_structure": "a calculated one from the Materials Project"}, "values": {"mean_charges_e": {"Hg": 0.6, "Sn": 1.17, "S": -0.57, "Br": -0.61}, "mean_basin_volumes_Å3": {"Hg": 24.6, "Sn": 24.0, "S": 25.7, "Br": 35.1}}, "ground_state": {"method": "r²SCAN+rVV10", "program": "our DFT code", "energy_above_hull_meV_per_atom": 8, "magnetic_order": "none"}, "notes_on_the_results": {"notes": ["The remaining notes are on the crystal's structure and ground state.", "Learned potentials relaxed some other structures of this formula and put them higher, and DFT didn't calculate them, so one may still be lower."]}, "run_times": {"this_property": ["Our DFT code, r²SCAN+rVV10 single point with Bader charges (28 atoms, 54 k-points): 42 s on 16 vCPUs (AMD EPYC)."]}}